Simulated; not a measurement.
{"formula": "Au2F", "space_group": "C2", "property": "relaxed structure and formation energy", "method": {"name": "r²SCAN", "program": "dft", "known_error": "On oxides and halides in our tests, it missed measured formation enthalpies by 0.07 eV per atom and volumes by 1% on average. Its competing phases and elements may have used any of our builds. Put on one zero, their energies agreed within 0.13 meV per atom in nine of ten, but about one magnetic run in fifty ended in another state."}, "notes": ["DFT took every step of the relaxation. No distortion of lower symmetry was looked for, except any that an order of spins or orbitals brings, so the crystal may be unstable against one.", "The values with spin–orbit coupling rest on a further run, with no atom moved. All the others leave it out.", "The hull is built from a list of measured and predicted phases of these elements, in the same method. Most of those were relaxed by a learned potential and then loosely by DFT, which in a few left the potential's cell as it was.", "In our tests the cohesive energies of 22 transition metals missed by 0.4 eV per atom on average, and a compound carries its elements' errors in proportion.", "The states at the Fermi level are averaged over about 0.1 eV.", "The formation energy is relative to fcc Au and F₂ molecules."], "caution": "Some of these results are doubtful; see the notes after them.", "structure": {"cell": {"a": 5.04, "b": 2.868, "c": 6.902, "beta": 109.41}, "sites": [["Au", "4c", 0.0002, 0, 0.6881], ["F", "2a", 0, 0.0398, 0]], "relaxed_in": "r²SCAN", "before_relaxation": {"source": "a guess, made by putting other elements into another crystal's structure, and relaxing or resizing it with learned potentials", "space_group": "P1", "cell": {"a": 2.899, "b": 2.899, "c": 6.399, "alpha": 90.27, "beta": 90.04, "gamma": 119.65}, "sites": [["Au", "1a", 0, 0, 0], ["Au", "1a", 0.3935, 0.4132, 0.3727], ["F", "1a", 0.6144, 0.6574, 0.6957]]}}, "values": {"formation_energy_eV_per_atom": -0.484, "energy_above_hull_meV_per_atom": 34, "cohesive_energy_eV_per_atom": 3.06, "band_gap_eV": 0.0, "states_at_fermi_level_per_eV_per_atom": 0.26, "unenhanced_sommerfeld_coefficient_mJ_per_K2_per_mol_of_atoms": 0.62, "density_g_per_cm3": 14.57, "volume_Å3_per_atom": 15.68, "magnetic_order": "none", "formation_energy_with_spin_orbit_eV_per_atom": -0.482, "band_gap_with_spin_orbit_eV": 0.0, "states_at_fermi_level_with_spin_orbit_per_eV_per_atom": 0.28, "dimensions_of_bonding": 3, "is_polar": true, "nearest_neighbours_Å": {"Au–F": 2.16}, "neighbours": {"Au": "1 F at 2.16 Å and 7 Au (1 at 2.60, 2 at 2.87 and 4 at 2.90 Å)", "F": "2 Au at 2.16 Å (174° apart)"}, "lowest_mixture_of_other_formulas": [{"formula": "Au", "share_of_atoms": 0.542}, {"formula": "Au3F8", "space_group": "P2_1/c", "share_of_atoms": 0.458, "formation_energy_eV_per_atom": -1.132, "structure_is_from": "the Materials Project"}], "energy_above_that_mixture_meV_per_atom": 34}, "notes_on_the_results": {"notes": ["The crystal's relaxation began in space group P1 with 3 atoms in the primitive cell, and ended within 0.03 Å of the higher symmetry of space group C2.", "Another structure of this formula, one built by analogy with a form of Ag₂F, in space group C2/m, lies 2 meV per atom above the crystal, which counts as a tie, and has nearly the same volume.", "No lower state came from starting with parallel or opposed spins."]}, "run_times": {"relaxation_and_ground_state": ["The learned potential PET-MAD, first guess at the structure, which DFT may not use (3 atoms): 18 s on 4 vCPUs (AMD EPYC).", "r²SCAN single point, 16 runs (3 atoms): from 11 s (192 k-points, spin-polarised) to 22 s (720 k-points, spin-polarised, light settings) on 4 vCPUs, summing to 4.1 min.", "r²SCAN single point, 8 runs (6 atoms, 360 k-points, spin-polarised, light settings): 6 to 11 s each on 16 vCPUs (AMD EPYC), summing to 72 s.", "r²SCAN relaxation, 6 runs (3 atoms): from 10 s (858 k-points, 2 steps) to 1.7 min (4,784 k-points, 15 steps) on 16 vCPUs (AMD EPYC), summing to 5.2 min.", "r²SCAN relaxation (3 atoms, 324 k-points, 5 steps): 16 s on 4 vCPUs (AMD EPYC).", "r²SCAN single point with band energies (3 atoms, 980 k-points, bands at 2,242 k-points): 14 s on 16 vCPUs (AMD EPYC).", "r²SCAN single point with density of states (3 atoms, 3,600 k-points): 26 s on 16 vCPUs (AMD EPYC).", "r²SCAN+SOC single point with density of states (3 atoms, 3,600 k-points): 75 s on 16 vCPUs (AMD EPYC).", "Together these used 2.5 vCPU-hours."]}}